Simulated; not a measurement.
{"formula": "SrSi2O5", "space_group": "Cmce", "property": "shifts of the vibrations at Γ with pressure", "method": {"name": "harmonic modes at Γ, from force constants by perturbation theory in r²SCAN, in cells with 2% less and more volume, with the shape and atoms relaxed", "program": "The DFT code, with our own scripts for the modes and their slopes", "known_error": "In our tests on 14 insulators without moments, half of 62 measured slopes, all under 10 cm⁻¹ per GPa, were met within 0.4, and nine in ten within 1.1."}, "notes": ["A Grüneisen parameter is −d ln ν/d ln V, and a slope is that times the frequency over the bulk modulus, both at zero pressure and 0 K.", "In our tests, two codes' Grüneisen parameters differed by up to 0.15 for lines above 170 cm⁻¹, and mostly by up to 0.4 for those from 90 to 150, and none under 90 was compared. For a line near 90 cm⁻¹ that pressure softens fast, they were −5.9 and −4.4.", "Polar modes are taken at their transverse frequencies.", "The remaining notes are on the crystal's structure and ground state.", "The gap in r²SCAN is typically 20 to 30% too narrow, by our tests."], "caution": "The crystal's structure or ground state is in some doubt; see the notes after the results.", "structure": {"cell": {"a": 5.242, "b": 9.29, "c": 13.467}, "sites": [["Sr", "8f", 0, 0.1591, 0.0836], ["Si", "8f", 0, 0.008, 0.6381], ["Si", "8f", 0, 0.1764, 0.8172], ["O", "8e", 0.25, 0.2515, 0.25], ["O", "8f", 0, 0.0144, 0.7569], ["O", "8f", 0, 0.1626, 0.3977], ["O", "16g", 0.2455, 0.0924, 0.9066]], "relaxed_in": "r²SCAN", "starting_structure": "a measured one from the Crystallography Open Database"}, "values": {"highest_mode_slope_cm-1_per_GPa": 3.6, "highest_mode_gruneisen_parameter": 0.41, "least_gruneisen_parameter_of_modes_from_50_cm-1": 0.25, "modes": [{"frequency_cm-1": 60, "symmetry": "Ag", "allowed_in": "Raman", "gruneisen_parameter": 3.0, "slope_cm-1_per_GPa": 1.4, "kinetic_energy_and_motion": "O 38%, Sr 34%, Si 28%"}, {"frequency_cm-1": 64, "symmetry": "B1g", "allowed_in": "Raman", "gruneisen_parameter": 4.5, "slope_cm-1_per_GPa": 2.3, "kinetic_energy_and_motion": "O 37%, Sr 34%, Si 29%"}, {"frequency_cm-1": 100, "symmetry": "B1u", "allowed_in": "infrared", "gruneisen_parameter": 4.1, "slope_cm-1_per_GPa": 3.2, "kinetic_energy_and_motion": "Sr 68%, O 19%"}, {"frequency_cm-1": 103, "symmetry": "B3g", "allowed_in": "Raman", "gruneisen_parameter": 5.9, "slope_cm-1_per_GPa": 4.8, "kinetic_energy_and_motion": "Sr 85%"}, {"frequency_cm-1": 110, "symmetry": "Ag", "allowed_in": "Raman", "gruneisen_parameter": 4.0, "slope_cm-1_per_GPa": 3.4, "kinetic_energy_and_motion": "Sr 97%"}, {"frequency_cm-1": 111, "symmetry": "Au", "allowed_in": "neither Raman nor infrared", "gruneisen_parameter": 1.1, "slope_cm-1_per_GPa": 0.9, "kinetic_energy_and_motion": "Sr 79%"}, {"frequency_cm-1": 114, "symmetry": "B1u", "allowed_in": "infrared", "gruneisen_parameter": 4.0, "slope_cm-1_per_GPa": 3.5, "kinetic_energy_and_motion": "Sr 68%, O 23%"}, {"frequency_cm-1": 134, "symmetry": "B3g", "allowed_in": "Raman", "gruneisen_parameter": 2.1, "slope_cm-1_per_GPa": 2.2, "kinetic_energy_and_motion": "Sr 65%, O 19%, Si 16%"}, {"frequency_cm-1": 135, "symmetry": "B2u", "allowed_in": "infrared", "gruneisen_parameter": 2.6, "slope_cm-1_per_GPa": 2.7, "kinetic_energy_and_motion": "Sr 98%"}, {"frequency_cm-1": 139, "symmetry": "B2g", "allowed_in": "Raman", "gruneisen_parameter": 1.9, "slope_cm-1_per_GPa": 2.0, "kinetic_energy_and_motion": "Sr 83%"}, {"frequency_cm-1": 154, "symmetry": "B3g", "allowed_in": "Raman", "gruneisen_parameter": 2.0, "slope_cm-1_per_GPa": 2.5, "kinetic_energy_and_motion": "Si 37%, O 37%, Sr 27%"}, {"frequency_cm-1": 175, "symmetry": "B3u", "allowed_in": "infrared", "gruneisen_parameter": 1.43, "slope_cm-1_per_GPa": 2.0, "kinetic_energy_and_motion": "O 51%, Sr 35%"}, {"frequency_cm-1": 176, "symmetry": "B1g", "allowed_in": "Raman", "gruneisen_parameter": 1.35, "slope_cm-1_per_GPa": 1.9, "kinetic_energy_and_motion": "O 67%, Sr 27%"}, {"frequency_cm-1": 183, "symmetry": "B2u", "allowed_in": "infrared", "gruneisen_parameter": 1.79, "slope_cm-1_per_GPa": 2.6, "kinetic_energy_and_motion": "Sr 61%, O 25%"}, {"frequency_cm-1": 190, "symmetry": "Ag", "allowed_in": "Raman", "gruneisen_parameter": 1.75, "slope_cm-1_per_GPa": 2.6, "kinetic_energy_and_motion": "Sr 67%, O 22%"}, {"frequency_cm-1": 207, "symmetry": "B1g", "allowed_in": "Raman", "gruneisen_parameter": 1.36, "slope_cm-1_per_GPa": 2.2, "kinetic_energy_and_motion": "O 53%, Sr 37%"}, {"frequency_cm-1": 216, "symmetry": "B3u", "allowed_in": "infrared", "gruneisen_parameter": 1.71, "slope_cm-1_per_GPa": 2.9, "kinetic_energy_and_motion": "O 67%, Sr 24%"}, {"frequency_cm-1": 217, "symmetry": "B1u", "allowed_in": "infrared", "gruneisen_parameter": 1.31, "slope_cm-1_per_GPa": 2.2, "kinetic_energy_and_motion": "O 51%, Si 26%, Sr 23%"}, {"frequency_cm-1": 218, "symmetry": "B3g", "allowed_in": "Raman", "gruneisen_parameter": 1.27, "slope_cm-1_per_GPa": 2.2, "kinetic_energy_and_motion": "O 50%, Si 28%, Sr 23%"}, {"frequency_cm-1": 253, "symmetry": "B2g", "allowed_in": "Raman", "gruneisen_parameter": 1.17, "slope_cm-1_per_GPa": 2.3, "kinetic_energy_and_motion": "O 64%, Si 23%"}, {"frequency_cm-1": 257, "symmetry": "B2g", "allowed_in": "Raman", "gruneisen_parameter": 1.07, "slope_cm-1_per_GPa": 2.2, "kinetic_energy_and_motion": "O 91%"}, {"frequency_cm-1": 259, "symmetry": "Au", "allowed_in": "neither Raman nor infrared", "gruneisen_parameter": 1.42, "slope_cm-1_per_GPa": 2.9, "kinetic_energy_and_motion": "O 58%, Si 23%, Sr 19%"}, {"frequency_cm-1": 276, "symmetry": "Au", "allowed_in": "neither Raman nor infrared", "gruneisen_parameter": 1.3, "slope_cm-1_per_GPa": 2.8, "kinetic_energy_and_motion": "O 96%"}, {"frequency_cm-1": 282, "symmetry": "B1g", "allowed_in": "Raman", "gruneisen_parameter": 1.37, "slope_cm-1_per_GPa": 3.0, "kinetic_energy_and_motion": "O 84%"}, {"frequency_cm-1": 293, "symmetry": "B2u", "allowed_in": "infrared", "gruneisen_parameter": 0.64, "slope_cm-1_per_GPa": 1.5, "kinetic_energy_and_motion": "O 57%, Si 43%"}, {"frequency_cm-1": 300, "symmetry": "Ag", "allowed_in": "Raman", "gruneisen_parameter": 0.75, "slope_cm-1_per_GPa": 1.8, "kinetic_energy_and_motion": "O 59%, Si 41%"}, {"frequency_cm-1": 302, "symmetry": "B3u", "allowed_in": "infrared", "gruneisen_parameter": 0.97, "slope_cm-1_per_GPa": 2.3, "kinetic_energy_and_motion": "O 93%"}, {"frequency_cm-1": 306, "symmetry": "B1g", "allowed_in": "Raman", "gruneisen_parameter": 1.81, "slope_cm-1_per_GPa": 4.3, "kinetic_energy_and_motion": "O 78%, Si 22%"}, {"frequency_cm-1": 339, "symmetry": "B3u", "allowed_in": "infrared", "gruneisen_parameter": 2.4, "slope_cm-1_per_GPa": 6.4, "kinetic_energy_and_motion": "O 67%, Si 32%"}, {"frequency_cm-1": 344, "symmetry": "B3g", "allowed_in": "Raman", "gruneisen_parameter": 1.73, "slope_cm-1_per_GPa": 4.7, "kinetic_energy_and_motion": "Si 51%, O 49%"}, {"frequency_cm-1": 348, "symmetry": "B1u", "allowed_in": "infrared", "gruneisen_parameter": 1.2, "slope_cm-1_per_GPa": 3.3, "kinetic_energy_and_motion": "Si 52%, O 47%"}, {"frequency_cm-1": 351, "symmetry": "B2g", "allowed_in": "Raman", "gruneisen_parameter": 1.52, "slope_cm-1_per_GPa": 4.2, "kinetic_energy_and_motion": "O 88%"}, {"frequency_cm-1": 360, "symmetry": "B3g", "allowed_in": "Raman", "gruneisen_parameter": 0.73, "slope_cm-1_per_GPa": 2.1, "kinetic_energy_and_motion": "O 75%, Si 24%"}, {"frequency_cm-1": 366, "symmetry": "B2u", "allowed_in": "infrared", "gruneisen_parameter": 0.88, "slope_cm-1_per_GPa": 2.5, "kinetic_energy_and_motion": "O 62%, Si 38%"}, {"frequency_cm-1": 366, "symmetry": "B1u", "allowed_in": "infrared", "gruneisen_parameter": 1.18, "slope_cm-1_per_GPa": 3.4, "kinetic_energy_and_motion": "O 67%, Si 32%"}, {"frequency_cm-1": 369, "symmetry": "Ag", "allowed_in": "Raman", "gruneisen_parameter": 0.98, "slope_cm-1_per_GPa": 2.8, "kinetic_energy_and_motion": "O 59%, Si 41%"}, {"frequency_cm-1": 373, "symmetry": "Au", "allowed_in": "neither Raman nor infrared", "gruneisen_parameter": 1.44, "slope_cm-1_per_GPa": 4.2, "kinetic_energy_and_motion": "O 87%"}, {"frequency_cm-1": 388, "symmetry": "B1g", "allowed_in": "Raman", "gruneisen_parameter": 0.25, "slope_cm-1_per_GPa": 0.8, "kinetic_energy_and_motion": "O 94%"}, {"frequency_cm-1": 391, "symmetry": "B3u", "allowed_in": "infrared", "gruneisen_parameter": 0.43, "slope_cm-1_per_GPa": 1.3, "kinetic_energy_and_motion": "O 97%"}, {"frequency_cm-1": 401, "symmetry": "Ag", "allowed_in": "Raman", "gruneisen_parameter": 1.09, "slope_cm-1_per_GPa": 3.4, "kinetic_energy_and_motion": "O 94%"}, {"frequency_cm-1": 408, "symmetry": "B2g", "allowed_in": "Raman", "gruneisen_parameter": 0.57, "slope_cm-1_per_GPa": 1.8, "kinetic_energy_and_motion": "O 84%, Si 15%"}, {"frequency_cm-1": 411, "symmetry": "B2u", "allowed_in": "infrared", "gruneisen_parameter": 0.73, "slope_cm-1_per_GPa": 2.4, "kinetic_energy_and_motion": "O 84%, Si 16%"}, {"frequency_cm-1": 411, "symmetry": "Au", "allowed_in": "neither Raman nor infrared", "gruneisen_parameter": 0.7, "slope_cm-1_per_GPa": 2.2, "kinetic_energy_and_motion": "O 82%, Si 18%"}, {"frequency_cm-1": 435, "symmetry": "B1u", "allowed_in": "infrared", "gruneisen_parameter": 0.48, "slope_cm-1_per_GPa": 1.6, "kinetic_energy_and_motion": "O 81%, Si 19%"}, {"frequency_cm-1": 441, "symmetry": "B3g", "allowed_in": "Raman", "gruneisen_parameter": 0.61, "slope_cm-1_per_GPa": 2.1, "kinetic_energy_and_motion": "O 86%"}, {"frequency_cm-1": 451, "symmetry": "B2u", "allowed_in": "infrared", "gruneisen_parameter": 0.62, "slope_cm-1_per_GPa": 2.2, "kinetic_energy_and_motion": "O 52%, Si 48%"}, {"frequency_cm-1": 452, "symmetry": "Ag", "allowed_in": "Raman", "gruneisen_parameter": 0.6, "slope_cm-1_per_GPa": 2.1, "kinetic_energy_and_motion": "Si 54%, O 46%"}, {"frequency_cm-1": 480, "symmetry": "B3u", "allowed_in": "infrared", "gruneisen_parameter": 0.44, "slope_cm-1_per_GPa": 1.6, "kinetic_energy_and_motion": "O 76%, Si 24%"}, {"frequency_cm-1": 482, "symmetry": "B2g", "allowed_in": "Raman", "gruneisen_parameter": 0.56, "slope_cm-1_per_GPa": 2.1, "kinetic_energy_and_motion": "O 86%"}, {"frequency_cm-1": 483, "symmetry": "B3g", "allowed_in": "Raman", "gruneisen_parameter": 0.45, "slope_cm-1_per_GPa": 1.7, "kinetic_energy_and_motion": "O 73%, Si 27%"}, {"frequency_cm-1": 485, "symmetry": "B1g", "allowed_in": "Raman", "gruneisen_parameter": 0.53, "slope_cm-1_per_GPa": 2.0, "kinetic_energy_and_motion": "O 78%, Si 22%"}, {"frequency_cm-1": 495, "symmetry": "Au", "allowed_in": "neither Raman nor infrared", "gruneisen_parameter": 0.84, "slope_cm-1_per_GPa": 3.2, "kinetic_energy_and_motion": "O 88%"}, {"frequency_cm-1": 502, "symmetry": "Ag", "allowed_in": "Raman", "gruneisen_parameter": 0.57, "slope_cm-1_per_GPa": 2.2, "kinetic_energy_and_motion": "O 81%, Si 19%"}, {"frequency_cm-1": 503, "symmetry": "B1g", "allowed_in": "Raman", "gruneisen_parameter": 0.5, "slope_cm-1_per_GPa": 2.0, "kinetic_energy_and_motion": "O 74%, Si 26%"}, {"frequency_cm-1": 503, "symmetry": "B1u", "allowed_in": "infrared", "gruneisen_parameter": 0.82, "slope_cm-1_per_GPa": 3.2, "kinetic_energy_and_motion": "O 81%, Si 19%"}, {"frequency_cm-1": 511, "symmetry": "B3u", "allowed_in": "infrared", "gruneisen_parameter": 0.66, "slope_cm-1_per_GPa": 2.6, "kinetic_energy_and_motion": "O 78%, Si 22%"}, {"frequency_cm-1": 517, "symmetry": "B2u", "allowed_in": "infrared", "gruneisen_parameter": 0.85, "slope_cm-1_per_GPa": 3.5, "kinetic_energy_and_motion": "O 86%"}, {"frequency_cm-1": 548, "symmetry": "B1u", "allowed_in": "infrared", "gruneisen_parameter": 0.5, "slope_cm-1_per_GPa": 2.1, "kinetic_energy_and_motion": "O 58%, Si 42%"}, {"frequency_cm-1": 583, "symmetry": "B1u", "allowed_in": "infrared", "gruneisen_parameter": 0.33, "slope_cm-1_per_GPa": 1.5, "kinetic_energy_and_motion": "O 77%, Si 22%"}, {"frequency_cm-1": 587, "symmetry": "B3g", "allowed_in": "Raman", "gruneisen_parameter": 0.36, "slope_cm-1_per_GPa": 1.6, "kinetic_energy_and_motion": "O 71%, Si 29%"}, {"frequency_cm-1": 609, "symmetry": "Au", "allowed_in": "neither Raman nor infrared", "gruneisen_parameter": 0.59, "slope_cm-1_per_GPa": 2.8, "kinetic_energy_and_motion": "Si 59%, O 41%; stretches Si–O"}, {"frequency_cm-1": 609, "symmetry": "B2g", "allowed_in": "Raman", "gruneisen_parameter": 0.59, "slope_cm-1_per_GPa": 2.8, "kinetic_energy_and_motion": "Si 59%, O 41%; stretches Si–O"}, {"frequency_cm-1": 632, "symmetry": "B2g", "allowed_in": "Raman", "gruneisen_parameter": 0.37, "slope_cm-1_per_GPa": 1.8, "kinetic_energy_and_motion": "O 89%"}, {"frequency_cm-1": 632, "symmetry": "Au", "allowed_in": "neither Raman nor infrared", "gruneisen_parameter": 0.37, "slope_cm-1_per_GPa": 1.9, "kinetic_energy_and_motion": "O 89%"}, {"frequency_cm-1": 633, "symmetry": "B2u", "allowed_in": "infrared", "gruneisen_parameter": 0.58, "slope_cm-1_per_GPa": 2.9, "kinetic_energy_and_motion": "Si 56%, O 44%; stretches Si–O"}, {"frequency_cm-1": 634, "symmetry": "Ag", "allowed_in": "Raman", "gruneisen_parameter": 0.57, "slope_cm-1_per_GPa": 2.8, "kinetic_energy_and_motion": "Si 56%, O 43%; stretches Si–O"}, {"frequency_cm-1": 659, "symmetry": "B2u", "allowed_in": "infrared", "gruneisen_parameter": 0.52, "slope_cm-1_per_GPa": 2.7, "kinetic_energy_and_motion": "O 86%"}, {"frequency_cm-1": 660, "symmetry": "Ag", "allowed_in": "Raman", "gruneisen_parameter": 0.53, "slope_cm-1_per_GPa": 2.8, "kinetic_energy_and_motion": "O 89%"}, {"frequency_cm-1": 666, "symmetry": "B3g", "allowed_in": "Raman", "gruneisen_parameter": 0.69, "slope_cm-1_per_GPa": 3.6, "kinetic_energy_and_motion": "O 61%, Si 38%; stretches Si–O"}, {"frequency_cm-1": 682, "symmetry": "B1u", "allowed_in": "infrared", "gruneisen_parameter": 0.53, "slope_cm-1_per_GPa": 2.9, "kinetic_energy_and_motion": "O 59%, Si 41%; stretches Si–O"}, {"frequency_cm-1": 688, "symmetry": "B3g", "allowed_in": "Raman", "gruneisen_parameter": 0.62, "slope_cm-1_per_GPa": 3.4, "kinetic_energy_and_motion": "O 74%, Si 26%; stretches Si–O"}, {"frequency_cm-1": 732, "symmetry": "B2u", "allowed_in": "infrared", "gruneisen_parameter": 0.62, "slope_cm-1_per_GPa": 3.6, "kinetic_energy_and_motion": "O 71%, Si 29%; stretches Si–O"}, {"frequency_cm-1": 743, "symmetry": "Ag", "allowed_in": "Raman", "gruneisen_parameter": 0.68, "slope_cm-1_per_GPa": 4.0, "kinetic_energy_and_motion": "O 70%, Si 30%; stretches Si–O"}, {"frequency_cm-1": 745, "symmetry": "B1g", "allowed_in": "Raman", "gruneisen_parameter": 0.71, "slope_cm-1_per_GPa": 4.1, "kinetic_energy_and_motion": "O 86%; stretches Si–O"}, {"frequency_cm-1": 745, "symmetry": "B3u", "allowed_in": "infrared", "gruneisen_parameter": 0.72, "slope_cm-1_per_GPa": 4.2, "kinetic_energy_and_motion": "O 86%; stretches Si–O"}, {"frequency_cm-1": 799, "symmetry": "B1g", "allowed_in": "Raman", "gruneisen_parameter": 0.62, "slope_cm-1_per_GPa": 3.9, "kinetic_energy_and_motion": "O 50%, Si 50%; stretches Si–O"}, {"frequency_cm-1": 803, "symmetry": "B3u", "allowed_in": "infrared", "gruneisen_parameter": 0.64, "slope_cm-1_per_GPa": 4.0, "kinetic_energy_and_motion": "Si 51%, O 49%; stretches Si–O"}, {"frequency_cm-1": 806, "symmetry": "B2g", "allowed_in": "Raman", "gruneisen_parameter": 0.58, "slope_cm-1_per_GPa": 3.7, "kinetic_energy_and_motion": "Si 53%, O 47%; stretches Si–O"}, {"frequency_cm-1": 810, "symmetry": "Au", "allowed_in": "neither Raman nor infrared", "gruneisen_parameter": 0.61, "slope_cm-1_per_GPa": 3.8, "kinetic_energy_and_motion": "Si 54%, O 46%; stretches Si–O"}, {"frequency_cm-1": 815, "symmetry": "B3g", "allowed_in": "Raman", "gruneisen_parameter": 0.69, "slope_cm-1_per_GPa": 4.4, "kinetic_energy_and_motion": "O 59%, Si 41%; stretches Si–O"}, {"frequency_cm-1": 816, "symmetry": "B1u", "allowed_in": "infrared", "gruneisen_parameter": 0.69, "slope_cm-1_per_GPa": 4.4, "kinetic_energy_and_motion": "O 62%, Si 38%; stretches Si–O"}, {"frequency_cm-1": 826, "symmetry": "Ag", "allowed_in": "Raman", "gruneisen_parameter": 0.58, "slope_cm-1_per_GPa": 3.7, "kinetic_energy_and_motion": "O 51%, Si 49%; stretches Si–O"}, {"frequency_cm-1": 833, "symmetry": "B2u", "allowed_in": "infrared", "gruneisen_parameter": 0.57, "slope_cm-1_per_GPa": 3.7, "kinetic_energy_and_motion": "Si 51%, O 49%; stretches Si–O"}, {"frequency_cm-1": 841, "symmetry": "B3g", "allowed_in": "Raman", "gruneisen_parameter": 0.6, "slope_cm-1_per_GPa": 3.9, "kinetic_energy_and_motion": "O 77%, Si 23%; stretches Si–O"}, {"frequency_cm-1": 842, "symmetry": "B1u", "allowed_in": "infrared", "gruneisen_parameter": 0.59, "slope_cm-1_per_GPa": 3.9, "kinetic_energy_and_motion": "O 73%, Si 27%; stretches Si–O"}, {"frequency_cm-1": 871, "symmetry": "B1u", "allowed_in": "infrared", "gruneisen_parameter": 0.56, "slope_cm-1_per_GPa": 3.8, "kinetic_energy_and_motion": "O 94%; stretches Si–O"}, {"frequency_cm-1": 873, "symmetry": "Ag", "allowed_in": "Raman", "gruneisen_parameter": 0.54, "slope_cm-1_per_GPa": 3.7, "kinetic_energy_and_motion": "O 85%; stretches Si–O"}, {"frequency_cm-1": 873, "symmetry": "B3g", "allowed_in": "Raman", "gruneisen_parameter": 0.57, "slope_cm-1_per_GPa": 3.9, "kinetic_energy_and_motion": "O 95%; stretches Si–O"}, {"frequency_cm-1": 874, "symmetry": "B2u", "allowed_in": "infrared", "gruneisen_parameter": 0.53, "slope_cm-1_per_GPa": 3.6, "kinetic_energy_and_motion": "O 85%; stretches Si–O"}, {"frequency_cm-1": 1003, "symmetry": "B2u", "allowed_in": "infrared", "gruneisen_parameter": 0.45, "slope_cm-1_per_GPa": 3.6, "kinetic_energy_and_motion": "O 62%, Si 38%; stretches Si–O"}, {"frequency_cm-1": 1003, "symmetry": "Ag", "allowed_in": "Raman", "gruneisen_parameter": 0.45, "slope_cm-1_per_GPa": 3.5, "kinetic_energy_and_motion": "O 62%, Si 38%; stretches Si–O"}, {"frequency_cm-1": 1041, "symmetry": "B1u", "allowed_in": "infrared", "gruneisen_parameter": 0.37, "slope_cm-1_per_GPa": 3.0, "kinetic_energy_and_motion": "O 72%, Si 28%; stretches Si–O"}, {"frequency_cm-1": 1124, "symmetry": "B3g", "allowed_in": "Raman", "gruneisen_parameter": 0.41, "slope_cm-1_per_GPa": 3.6, "kinetic_energy_and_motion": "O 65%, Si 35%; stretches Si–O"}], "bulk_modulus_GPa": 128, "percent_change_of_axes_for_1_percent_of_volume": {"a": 0.19, "b": 0.23, "c": 0.58}}, "ground_state": {"method": "r²SCAN", "program": "dft", "energy_above_hull_meV_per_atom": 117, "magnetic_order": "none"}, "notes_on_the_results": {"notes": ["A separate calculation of its harmonic spectrum, by frozen waves, found no imaginary mode at its own wavevectors.", "The remaining notes are on the crystal's structure and ground state.", "Learned potentials relaxed some other structures of this formula and put them higher, and DFT didn't calculate them, so one may still be lower."]}, "run_times": {"this_property": ["r²SCAN relaxation in a fixed cell, 6 runs (32 atoms, 147 k-points): from 16 s (4 steps) to 42 s (6 steps) on 16 vCPUs (AMD EPYC), summing to 2.8 min.", "r²SCAN DFPT Γ-point phonons with their ground state, 3 runs (32 atoms, 30 k-points): 52 to 58 s each on 16 vCPUs (AMD EPYC), summing to 2.7 min.", "Together these used 88 vCPU-minutes."]}}